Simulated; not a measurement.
{"formula": "BaSm2PtO5", "space_group": "P4/mbm", "property": "relaxed structure and formation energy", "method": {"name": "r²SCAN", "program": "our DFT code", "known_error": "On compounds of trivalent lanthanides with 4f in the core in our tests, it missed measured volumes by 1.5% and five formation enthalpies by 0.1 eV per atom on average. Its competing phases and elements may have used one too. Put on one zero, their energies agreed within 0.13 meV per atom in nine of ten, but about one magnetic run in fifty ended in another state."}, "notes": ["A learned potential took the relaxation's first steps, and DFT finished it. No distortion of lower symmetry was looked for, except any that an order of spins or orbitals brings, so the crystal may be unstable against one.", "The values with spin–orbit coupling rest on a further run, with no atom moved. All the others leave it out. In our tests on six compounds, our DFT code and VASP differed by 0.01 eV per atom on average in the coupling's effect on the formation energy.", "The hull is built from a list of measured and predicted phases of these elements, in the same method. Most of those were relaxed by a learned potential and then loosely by DFT, which in a few left the potential's cell as it was.", "A label such as O1 counts that element's sites, in the structure's order.", "The formation energy is relative to bcc Ba, rhombohedral Sm, fcc Pt and O₂ molecules.", "Our list of phases has no other structure of this formula, so none was compared.", "Sm is calculated as trivalent, with its 4f electrons held in the core, so their moment and levels are left out. Its PAW file is pslibrary's, regenerated with an added f projector that was set by agreement with VASP.", "Holding 4f in the core leaves false steps in formation energy from one lanthanide to the next. In our tests against measurement, and relative to La₂O₃, the sesquioxides in plain r²SCAN are bound too weakly by 0.4 eV for each Pr, 0.25 for Nd and 0.1 for Sm, and too strongly by up to 0.1 for Tb to Er and 0.2 for Tm. Gd's and Lu's, with 4f in the valence, are 0.15 and 0.2 too weak on that scale. The steps are smaller in alloys. The energy above the hull mostly cancels these steps. A frozen 4f shell overstates the lanthanides' contraction. In our r²SCAN tests against measured cells, insulators' volumes were typically 2% too large with Pr or Nd and 1 to 2% too small with Dy to Tm, against 0.5% too large with Y, La or Lu. Sm's empty 4f level may really lie below the conduction band, and narrow the gap.", "The gap in r²SCAN is usually too narrow, unless a real 4f level lies inside it.", "With spin–orbit coupling a gap in r²SCAN is usually too narrow, so it needn't be nearer the real one than the gap without.", "Its values with spin–orbit coupling are our DFT code's without it, plus the changes that VASP finds in r²SCAN, since our DFT code can't add it with our PAW files that hold 4f electrons in the core."], "structure": {"cell": {"a": 6.683, "c": 5.915}, "sites": [["Ba", "2a", 0, 0, 0], ["Sm", "4h", 0.1734, 0.6734, 0.5], ["Pt", "2d", 0, 0.5, 0], ["O", "2b", 0, 0, 0.5], ["O", "8k", 0.3603, 0.8603, 0.256]], "relaxed_in": "r²SCAN", "before_relaxation": {"source": "a measured one from the Crystallography Open Database", "space_group": "P4/mbm", "cell": {"a": 6.685, "c": 5.897}, "sites": [["Ba", "2a", 0, 0, 0], ["Sm", "4h", 0.1742, 0.6742, 0.5], ["Pt", "2d", 0, 0.5, 0], ["O", "2b", 0, 0, 0.5], ["O", "8k", 0.361, 0.861, 0.264]]}}, "values": {"formation_energy_eV_per_atom": -2.919, "energy_above_hull_meV_per_atom": 0, "band_gap_eV": 2.94, "gap_is_direct": false, "least_direct_gap_eV": 3.09, "density_g_per_cm3": 8.97, "volume_Å3_per_atom": 14.68, "magnetic_order_without_4f_moments": "none", "formation_energy_with_spin_orbit_eV_per_atom": -2.909, "band_gap_with_spin_orbit_eV": 2.8, "least_direct_gap_with_spin_orbit_eV": 2.94, "dimensions_of_bonding": 3, "is_polar": false, "nearest_neighbours_Å": {"Pt–O": 2.01, "Sm–O": 2.28, "Ba–O": 2.96}, "neighbours": {"Ba": "10 O (2 at 2.96 and 8 at 2.99 Å)", "Sm": "8 O (2 at 2.28, 2 at 2.47 and 4 at 2.55 Å)", "Pt": "4 O at 2.01 Å [PtO₄ square, angles 82 to 98°]", "O1": "4 Sm at 2.47 Å and 2 Ba at 2.96 Å", "O2": "1 Pt at 2.01 Å, 3 Sm (1 at 2.28 and 2 at 2.55 Å) and 2 Ba at 2.99 Å"}, "shortest_distances_of_other_pairs_Å": {"Sm–Sm": 3.28, "Ba–Pt": 3.34, "Sm–Pt": 3.38, "Ba–Sm": 3.85}, "lowest_mixture_of_other_formulas": [{"formula": "Sm2O3", "space_group": "Ia-3", "share_of_atoms": 0.556, "formation_energy_eV_per_atom": -3.729, "structure_is_from": "the Materials Project"}, {"formula": "Ba4Pt3O9", "space_group": "P1", "share_of_atoms": 0.296, "formation_energy_eV_per_atom": -1.93, "structure_is_from": "the Materials Project"}, {"formula": "Ba2PtO3", "space_group": "Immm", "share_of_atoms": 0.111, "formation_energy_eV_per_atom": -2.184, "structure_is_by_analogy": true}, {"formula": "Pt", "share_of_atoms": 0.037}], "energy_above_that_mixture_meV_per_atom": -33}, "measured": ["Measured at an unlisted temperature: a = 6.685 Å and c = 5.897 Å (Schiffler and Müller-Buschbaum, Journal of the Less Common Metals, 1987; COD 2002391). The relaxed volume is 0.2% larger. In the measured cell, the relaxed fractional coordinates put every atom within 0.05 Å of its measured place.", "Measured: volume 14.64 Å³/atom (diffraction)."], "notes_on_the_results": {"notes": ["Through its 10 O, Ba shares faces with 8 Sm, edges with 4 Ba and 4 Pt, and corners with 2 Ba and 8 Sm. Through its 8 O, Sm shares faces with 4 Ba and 5 Sm, edges with 2 Pt, and corners with 4 Ba, 2 Sm and 2 Pt. Through its 4 O, Pt shares edges with 4 Ba and 4 Sm, and corners with 4 Sm.", "The relaxed crystal is itself among the listed phases, one from the Materials Project, and the Materials Project or the COD lists a sample in its space group.", "No moments survive from a start with parallel spins.", "The band gap is indirect, from Z to M. The least direct gap lies at M.", "In VASP's r²SCAN, the gap with spin–orbit coupling is 2.80 eV, against 2.95 eV without it. Its band edges weren't searched for again with spin–orbit coupling, so its gap with that may be too wide."]}, "run_times": {"relaxation_and_ground_state": ["Our DFT code, r²SCAN single point, 2 runs (18 atoms): 17 s (36 k-points, spin-polarised) and 20 s (144 k-points) on 4 vCPUs (AMD EPYC).", "Our DFT code, r²SCAN relaxation (18 atoms, 36 k-points, 5 steps): 19 s on 4 vCPUs (AMD EPYC).", "Our DFT code, r²SCAN single point with band energies, 3 runs (18 atoms, 36 k-points): from 14 s (bands at 17 k-points) to 23 s (bands at 43 k-points) on 4 vCPUs (AMD EPYC), summing to 52 s."]}}